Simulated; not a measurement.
{"formula": "BaMg(CO3)2", "space_group": "R-3c", "property": "point defect", "of": {"defect": "V on Mg's site"}, "method": {"name": "r²SCAN supercell at one k-point, searched from several starting structures in PBEsol, relaxed in VASP, given its energies by single points in our DFT code, corrected for its size, and set against HSE06's band edges", "program": "VASP 6.6.1 for the supercells' structures, with our DFT code for their energies, our DFT code for the band edges and the permittivity, and pydefect 0.10.1 for the correction", "known_error": "Twenty-nine levels of Ti to Cu, nearly all in tetrahedral semiconductors, were 0.2 eV from measured ones on average, but both in gaps of over 3.5 eV were 0.8 too high; formation energies were 0.5 eV off for Schottky and Frenkel pairs, nearly all in halides, and a like calculation of neutral oxygen vacancies was 0.8 eV off. All those tests but the oxygen vacancies' had VASP's energies for the supercells, and not our DFT code's. The cells weren't relaxed again in our DFT code, which would usually change the energies only slightly. A capture's relaxation and emission peak are more sensitive to that."}, "notes": ["Charges from +3 to −3 were calculated, in a supercell of 80 atoms whose images lie 10.0 Å apart. There, at one mean-value k-point, away from Γ, VASP relaxed 38 defect structures with PBEsol, and then, with r²SCAN, the best at each charge that the defect held. A relaxation stops, often at its first step in the second functional, once it is predicted to gain under 4 meV more in the first or 8 meV in the second, and that gain is counted. One that runs out of steps may have up to 50 meV left. The size correction (after Kumagai and Oba) uses a static permittivity of 8.6 to 13.8 by axis.", "The remaining notes are on the crystal's structure and ground state.", "The gap in r²SCAN is typically 20 to 30% too narrow, by our tests."], "values": {"host_band_gap_eV": 6.28, "stable_charges": [3, 2, 1, 0, -1, -2], "transition_levels": [{"charges": "+3/+2", "above_valence_band_eV": 0.24, "below_conduction_band_eV": 6.04}, {"charges": "+2/+1", "above_valence_band_eV": 1.49, "below_conduction_band_eV": 4.79}, {"charges": "+1/0", "above_valence_band_eV": 3.33, "below_conduction_band_eV": 2.95}, {"charges": "0/-1", "above_valence_band_eV": 5.58, "below_conduction_band_eV": 0.7}, {"charges": "-1/-2", "above_valence_band_eV": 5.89, "below_conduction_band_eV": 0.39}], "formation_energy_with_fermi_level_at_valence_band_top_eV": {"+3": -4.17, "+2": -3.93, "+1": -2.44, "0": 0.89, "-1": 6.47, "-2": 12.36, "-3": 18.65}, "formation_energy_with_fermi_level_in_mid_gap_eV": 0.69, "growth_for_these_energies": {"favours_the_defect": "most", "chemical_potentials_from_elements_at_0_K_eV": {"V": -3.8, "Mg": -4.91}, "in_equilibrium_with": ["elemental C", "solid MgCO₃ from the Materials Project", "solid CO₂ from the Materials Project", "solid V₈O₁₅ from the Materials Project"]}, "unpaired_electrons": {"+3": 0, "+2": 1, "+1": 2, "0": 3, "-1": 4, "-2": null}, "capture_of_a_carrier": {"charge_before": 0, "captures": "hole", "zero_phonon_line_eV": 3.33, "relaxation_energy_eV": null, "mean_phonon_energy_meV": null, "huang_rhys_factor": null, "classical_barrier_to_nonradiative_capture_eV": null, "emission_peak_if_radiative_eV": null, "emission_width_at_300_K_eV": null}}, "structure": {"cell": {"a": 5.025, "c": 33.491}, "sites": [["Ba", "6a", 0, 0, 0.25], ["Mg", "6b", 0, 0, 0], ["C", "12c", 0, 0, 0.1306], ["O", "36f", 0.0418, 0.482, 0.2962]], "relaxed_in": "r²SCAN", "starting_structure": "a calculated one from the Materials Project"}, "ground_state": {"method": "r²SCAN", "program": "our DFT code", "energy_above_hull_meV_per_atom": 1, "magnetic_order": "none"}, "notes_on_the_results": {"notes": ["Aligned by the mean electrostatic potential, HSE06's valence-band top lies 0.90 eV below r²SCAN's, and its conduction-band bottom 0.44 eV above r²SCAN's, whose gap is 4.94 eV with the supercell's settings. Unless it is said below, a deep level stays put while those edges move, so its depth changes by that edge's shift.", "The formation energies and levels are from single points in our DFT code with r²SCAN, at the same k-point, on the structures that VASP relaxed: the perfect cell's and the defect's at charges of +3, +2, +1, 0, −1, −2 and −3. The elements' energies are our DFT code's too, as the chemical potentials are. The structures, the spins, the orbitals that decide which states count and the relaxation that follows a capture are VASP's. So are r²SCAN's own gap and band edges above, and the energy by which the perfect crystal traps a carrier, which therefore compares only roughly with the energies here.", "At a charge of +3, it has 6 O at 1.89 Å, where Mg had 6 O at 2.06 Å. At a charge of +2, with one unpaired electron and 89% of the atoms' spin on one V, it has 6 O at 1.94 Å, where Mg had 6 O at 2.06 Å. At a charge of +1, with two unpaired electrons and 96% of the atoms' spin on one V, it has 6 O at 2.00 to 2.04 Å, where Mg had 6 O at 2.06 Å. At a charge of 0, with three unpaired electrons and 97% of the atoms' spin on one V, it has 6 O at 2.11 Å, where Mg had 6 O at 2.06 Å. At a charge of −1, with four unpaired electrons and 80% of the atoms' spin on one V, it has 6 O at 2.06 to 2.15 Å, where Mg had 6 O at 2.06 Å.", "At a charge of 0 the defect can capture a hole from the valence-band top, which frees 3.33 eV. The energy that the atoms then give to phonons is too sensitive to the small forces that were left on the initial structure, so it isn't given, and nor is what follows from it. Any error in HSE06's gap passes into these energies. Transitions within V's own d or f shells weren't calculated. The hole is taken from its band's edge, though by this method it first traps itself in this crystal, by 0.89 eV, which would lower the zero-phonon line by as much.", "Where V has a partly filled d or f shell, its levels are less sure, since r²SCAN misplaces such a shell. The spin isn't settled, since with three unpaired electrons the charge of −2 lies only about 0.13 eV higher than with one. That near the valence-band top, and at so high a charge, (+3/+2) may not lie in the gap at all, given the error of the correction for the cell's size.", "O₂ is taken as no richer than at 1000 K and 1 bar, and all else is at 0 K. With the Fermi level less than 2.44 eV above the valence-band top, or less than 0.10 eV below the conduction-band bottom, its energy is below zero, so it would form until it had pushed the Fermi level back.", "At a charge of −3, where it isn't stable, the last carriers may be the band's own, which only so small a cell holds near the defect. The size correction reaches 1.8 eV, so the energy at a charge of +3 and −3 is less sure. The level (+3/+2) lies inside r²SCAN's own valence band, and would leave the gap if it moved with that edge to HSE06's. The level (−1/−2) lies inside r²SCAN's own conduction band, and would leave the gap if it moved with that edge to HSE06's. By this method, the last hole at a charge of +3 is bound hardly more deeply, if at all, than one that traps itself in the perfect crystal, which gains 0.89 eV with its self-interaction avoided. So it may belong or pass to the host, and that charge may not be stable. By this method, the last electron at a charge of −1 and −2 is bound hardly more deeply, if at all, than one that traps itself in the perfect crystal, which gains 1.67 eV with its self-interaction avoided. So it may belong or pass to the host, and those charges may not be stable. Its structure at a charge of −2 isn't described here, and may differ by bonds that are broken or made. Only the nearest neighbours are listed, so longer bonds may be left out. HSE06 often makes so wide a gap too narrow, by a few tenths of an eV or, in the widest, by over 2 eV, so levels may lie further from one edge or both than is given, and one just inside the true gap may be missed. The edges' error also passes into the formation energies of charged states, and of those with a shallow or localised carrier."]}, "run_times": {"this_property": ["Our DFT code, r²SCAN single point (20 atoms, 49 k-points): 8 s on 4 vCPUs (AMD EPYC).", "Our DFT code, HSE06 single point (20 atoms, 25 k-points): 23 s on 16 vCPUs (AMD EPYC).", "Our DFT code, r²SCAN single point with band energies (20 atoms, 100 k-points, bands at 4 k-points): 11 s on 4 vCPUs (AMD EPYC).", "Our DFT code, r²SCAN DFPT Γ-point phonons, permittivity and Born charges with their ground state (20 atoms, 49 k-points, further k-points of its own for the field's response): 29 s on 16 vCPUs (AMD EPYC).", "pydefect, finite-size charge corrections, 43 runs: 2 to 4 s each on 4 vCPUs, summing to 1.8 min.", "Our DFT code, r²SCAN single point, 8 runs (80 atoms, 1 k-point): from 28 s (charged cell) to 59 s (spin-polarised, charged cell) on 4 vCPUs (Intel Xeon), summing to 6.1 min.", "Its runs, timed or not, include those on the perfect crystal, and any on an element, but not those behind its hull of competing phases."]}}